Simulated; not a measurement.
{"formula": "FrBa2Ni2F9", "space_group": "R3m", "property": "Bader charges", "method": {"name": "r²SCAN+U (U = 2.4 eV on Ni), with Bader's analysis of the density", "program": "our DFT code", "known_error": "In our tests on over 100 crystals, our DFT code's and VASP's mean charges of an element differed by 0.01 e in the median, and by about 0.3 e at most, in perchlorates, where our DFT code's match a calculation with all the electrons."}, "notes": ["A Bader charge is not an oxidation state: in a salt it's usually smaller, and in an alloy it also counts how the atoms share the space.", "Our own script averages the atoms' charges, and gives any maximum of the density on a bond between two like atoms of a non-metal or metalloid to those atoms.", "The values leave out spin–orbit coupling.", "The remaining notes are on the crystal's structure and ground state.", "Nearly all the compounds of Fr from which the hull is built are copies of like elements' compounds, so a missing competing phase is likelier than usual.", "In our tests on five chlorides and bromides, the gap in r²SCAN with a U was up to 1.5 eV too narrow. We have tested no fluoride, whose gap may be several eV too narrow.", "With spin–orbit coupling a gap in r²SCAN+U is usually too narrow, so it needn't be nearer the real one than the gap without.", "r²SCAN+U can choose the wrong magnetic order, or give one to a crystal that really has none."], "structure": {"cell": {"a": 5.893, "c": 21.36}, "sites": [["Fr", "3a", 0, 0, 0], ["Ba", "3a", 0, 0, 0.2147], ["Ba", "3a", 0, 0, 0.4209], ["Ni", "3a", 0, 0, 0.6047], ["Ni", "3a", 0, 0, 0.8269], ["F", "9b", 0.1585, 0.8415, 0.5435], ["F", "9b", 0.1641, 0.8359, 0.3166], ["F", "9b", 0.1657, 0.8343, 0.7809]], "relaxed_in": "r²SCAN+U (U = 2.4 eV on Ni)", "starting_structure": "a guess, made by putting other elements into another crystal's structure, with its cell estimated from like compounds, by learned potentials and a fit to DFT's volumes"}, "values": {"mean_charges_e": {"Fr": 0.94, "Ba": 1.74, "Ni": 1.47, "F": -0.82}, "mean_basin_volumes_Å3": {"Fr": 29.8, "Ba": 23.3, "Ni": 8.8, "F": 13.3}}, "ground_state": {"method": "r²SCAN+U", "program": "our DFT code", "energy_above_hull_meV_per_atom": 30, "magnetic_order": "ferrimagnetic"}, "notes_on_the_results": {"notes": ["The remaining notes are on the crystal's structure and ground state.", "Its opposed Ni moments are equal, as in an antiferromagnet, and it counts as ferrimagnetic only because no symmetry relates their sites."]}, "run_times": {"this_property": ["Our DFT code, r²SCAN+U single point with Bader charges (14 atoms, 196 k-points, spin-polarised): 3.0 min on 4 vCPUs (Intel Xeon)."]}}